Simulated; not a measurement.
{"film": "amorphous In–Ga oxide (In:Ga = 1:1)", "defect": "one F in place of an O", "series": "F atoms in place of O in amorphous In–Ga oxide (In:Ga = 1:1), from site to site", "method": "Plane-wave PAW DFT in our DFT code, at the one k-point (¼, ¼, ¼) and at the film's own fixed lattice. r²SCAN found the structures, with the middle of a smooth cutoff at 330 eV in the searches and then at 540 eV. HSE06, DD-PBE0 and HISS are single points at those structures, at 510 eV. DD-PBE0 has 1/ε∞ = 0.275 of exact exchange, by the film's calculated ε∞, and HISS is a double range-separated hybrid. An even number of electrons was relaxed without spin, and then tested for a lower magnetic state in r²SCAN, but not in the hybrids. \"HSE06, relaxed\" is no single point, but has each structure converged again in HSE06. At each charge DFT relaxed starting structures about the site. Where a first round of those gave a form of the wanted sort, with an even number of electrons, a learned potential proposed more. The lowest form of that sort was taken, which needn't be the lowest in the cell. Where hops were searched, it then settled, step by step, into any lower minimum that it reaches with its charge kept, either over less than 0.2 eV or, if that minimum is no hop away, by a way no higher than its lowest hop. The film wasn't annealed about it. At +1 it's the ion F⁻ at the chosen O's site, or within 2.5 Å of it. At −1, r²SCAN searched for a form that traps two further electrons on metals, of which one lies within 4.2 Å of that site or of the ion. Where there is none, or the level (+1/−1) lies over the conduction edge, it's a shallow donor as far as this search shows, and any such trap is at most metastable. Its starts had the ion at or beside its site, so that form and level are for an ion that has had no time to diffuse away. Parting into a neutral vacancy and a distant ion is often lower, and is estimated apart, where both were calculated. That adds the vacancy's formation energy to that of the added ion that is its cell's lowest in r²SCAN, with no interaction or barrier. Charge 0 wasn't searched, since all three traps of one electron that we tested gave it to the band in a larger cell. A formation energy has the Fermi level at the same method's conduction edge, counts F from ½F₂ and O from ½O₂ at rest, and has Kumagai and Oba's correction for a charge's images. A level (q/q′) is the Fermi level at which those charges' lowest forms tie. Unless they say otherwise, levels are counted from the same method's conduction edge in the perfect cell, with its atoms at rest, so a positive one is in the band. The valence edge is that cell's highest filled level, and a level under it means that the holes would rather be in the band. Two charges' forms may lie at different places, and what is calculated from both then includes the energy of that move. The edges are from a 2×2×2 mesh through Γ. Electrons that spread over more than a quarter of the atoms are the band's, and give no value. Atoms' charges and spins, lengths and harmonic wavenumbers are r²SCAN's, the last with all but the defect's own atoms held. A free energy adds the ideal gases, those atoms' modes and an O₂'s spin states, less the chosen O's three modes for each O of the film that those atoms include or replace, and no other change in the film's vibrations or edges. To see whether the glass itself had relaxed, each of r²SCAN's forms was undone and relaxed, which can miss a gain. A form one hop away wasn't, and may include one. It's the end of a hop that was recorded, and others may end lower. In, Ga and Zn count as bonded to O, F or N within 2.65, 2.35 and 2.5 Å, and to Cl within 0.35 more. Two anions are bonded within 2.1 Å, or 2.3 with Cl. A metal's count of O leaves out an added O₂. Its bond to O is broken or made if it passes that length by 0.15 Å on both sides. Coordinates are in Å from the middle of the defect's anions, or from the O that has most of a lone hole, as are a form's distances to the chosen site and to other forms. The film's change leaves out any atom that is added or taken out, with its bonds.", "film's_making": "The film is modelled by 8 cubic, periodic and stoichiometric cells of 180 atoms, with no surface and no hydrogen of their own. A learned potential cooled each from a melt, at 10 K/ps from 1,900 to 700 K, at no pressure. r²SCAN relaxed the cells to zero pressure, though a cube keeps a shear stress of about 1 GPa, and aged them: it put a vacancy (neutral, and +2) or a proton at each O, or a hydride beside each metal atom, relaxed, undid that and relaxed again, and kept any form that was over 0.04 eV lower with no O–O or metal–metal bond. A wider search can still find lower ones. A sputtered or ALD film isn't made so, and its structure may differ.", "known_errors": "At 30 sites of ten such defects in three compositions, r²SCAN's search was repeated with up to twice the starts and other random shakes. Of their 55 forms, 51 kept their energy within 0.05 eV. The other four differed by 0.3 to 0.5 eV (20 to 35% of r²SCAN's mean gap), two each way, so a search can miss a lower form. The two that fell were among the five traps beside F or Cl, so the level (+1/−1) may well be too high, there by 0.15 eV. In cells four times as large, relaxed again in r²SCAN at the lower cutoff and with no new search, 55 formation energies moved by 0.13 eV, and 39 levels by 0.12 (root mean squares; both about 9% of that gap). Those of charged added O, of two holes and of two trapped electrons moved by up to 0.5. At the same structures, 16 r²SCAN levels differed in VASP by 0.04 eV, and 47 formation energies by 0.08 (root mean squares; 3 and 6% of that gap). From each method's conduction edge, 27 two-electron levels of added O, and of N, F or Cl in an O's place, lay on average 0.60 eV higher in r²SCAN than in the RPA with G₀W₀'s edge, and 0.42 higher in HSE06 (20 and 14% of G₀W₀'s gap). DD-PBE0's and HISS's differed from the RPA's by 2 and 4% of it (root mean squares).", "lab_check": "No energy or level of this defect in an amorphous film was compared with a measurement, so those and their trends with composition are unchecked. In crystals, the enthalpies of making ZnF₂ and GaF₃ from their metals' oxides and F₂, with O₂ given off, were compared with measured ones, at 298 K and with r²SCAN's harmonic modes. HSE06's were 2.5% off (0.05 eV for each F; a root mean square), within our bar of 0.2 eV, r²SCAN's and DD-PBE0's 3%, and HISS's 6%. In crystalline In₂O₃ and ZnO, r²SCAN's search found no form that traps further electrons. That agrees with measured films of In₂O₃ and (Mg,Zn)O, in which F is a shallow donor, though most of their F gives no carrier. HSE06's gap of amorphous InGaZnO₄ is 21% under measured ones, and DD-PBE0's and HISS's are 8 to 9% over.", "cell": {"atoms": "In36 Ga36 O108", "side_Å": 13.26, "film's_density_g/cm³": 6.02}, "site": "cell 7, site 116 (Ga3), an O that was chosen at random, apart from its cell's others", "that_O_in_the_perfect_film": {"its_metals_(and_how_many_O_each_has)": "Ga at 1.85 Å (4 O), Ga at 1.88 Å (4 O), Ga at 2.04 Å (5 O)", "Bader_charge_e": -1.33, "electron's_potential_energy_over_the_mean_at_O_eV": -0.17, "atoms_within_3.5_Å_of_it_xyz": "O 0.00 0.00 0.00; Ga -1.03 1.27 -0.85; Ga 0.18 -0.21 1.86; Ga 1.67 -0.49 -1.06; O 2.37 -0.27 0.81; O 0.92 -2.12 -1.62; O -2.21 1.77 0.57; O 1.01 0.36 -2.70; O -2.01 0.36 -2.10; O -1.59 -0.52 2.45; O -0.14 2.81 -1.28; O 0.45 1.41 2.78; O 0.90 -1.76 2.59; Ga -2.94 0.41 1.54; O 2.01 2.58 0.79; In -2.36 -1.72 -1.81; O -3.25 -1.08 0.42"}, "cell's_gap_eV": {"r²SCAN": 1.74, "HSE06": 2.77, "DD-PBE0": 3.71, "HISS": 3.72, "HSE06, relaxed": 2.83}, "calculated_static_permittivity_in_the_correction": 12.9, "charges": [{"charge": "+1", "starting_structures": "26", "it_is": "a fluoride ion", "its_anions": [{"atom": "F", "its_metals_(and_how_many_O_each_has)": "Ga at 1.93 Å (3 O), Ga at 2.02 Å (4 O)", "Bader_charge_e": -0.8}], "from_the_chosen_site_Å": 0.6, "film's_change": {"furthest_move": "O by 1.17 Å", "move_over_0.5_Å": "5 O, 2 Ga and 1 In", "bonds_broken": "2 In–O and 1 Ga–O", "bonds_made": "1 In–O and 4 Ga–O"}, "atoms_within_3.5_Å_xyz": "F 0.00 0.00 0.00; Ga 0.54 0.07 1.85; Ga -0.47 1.46 -1.32; O 1.07 0.66 -2.26; O -1.23 -0.24 2.30; O 2.58 0.06 0.56; O -1.71 2.01 0.25; Ga 2.33 -0.31 -1.29; Ga -2.48 0.74 1.28; O -2.88 -0.78 0.23; O -1.72 0.65 -2.39; O 1.29 -1.47 2.46; O 1.63 -1.94 -1.94; In -2.02 -1.44 -2.03; O 0.82 1.74 2.56; In 0.60 -3.33 -0.67", "its_own_atoms'_wavenumbers_cm⁻¹": [418, 275, 214], "formation_energy_eV": {"r²SCAN": -0.92, "HSE06": -0.69, "DD-PBE0": -0.31, "HISS": -0.33, "HSE06, relaxed": -0.69}, "of_which_the_images'_correction_in_r²SCAN_eV": 0.13, "to_add_for_a_free_energy_eV": {"against": "1 bar of F₂ and 0.2 bar of O₂"}}, {"charge": "−1", "starting_structures": "40, of which 34 shared their charge with a band, or had no bond to hold it", "it_is": "a fluoride ion, with two electrons trapped near it", "its_anions": [{"atom": "F", "its_metals_(and_how_many_O_each_has)": "Ga at 1.90 Å (4 O), Ga at 1.96 Å (4 O), Ga at 2.35 Å (3 O)", "Bader_charge_e": -0.82}], "trapped_electrons": {"of_the_highest_filled_level": "Ga with 3 O has 16% (and gains 0.54 e), In with 4 O has 15% (and gains 0.51 e)", "closest_of_those_metals": "Ga–In at 2.76 Å, against 3.55 in the perfect film"}, "from_the_chosen_site_Å": 0.62, "film's_change": {"furthest_move": "O by 1.05 Å", "move_over_0.5_Å": "8 O, 2 Ga and 1 In", "bonds_broken": "3 In–O and 2 Ga–O", "bonds_made": "3 In–O and 4 Ga–O"}, "atoms_within_3.5_Å_xyz": "F 0.00 0.00 0.00; Ga 0.63 -0.30 1.77; Ga -0.51 1.21 -1.46; Ga 1.68 -1.11 -1.21; O 0.90 0.16 -2.33; O -1.76 1.79 0.10; O -1.18 -0.52 2.20; O 2.55 -0.40 0.44; Ga -2.43 0.47 1.16; O 0.89 1.42 2.38; O -2.80 -1.07 0.16; O -1.81 0.39 -2.45; O 1.27 -1.91 2.28; In -1.76 -1.75 -2.16; O 0.23 2.86 -1.69; O 2.38 2.46 0.29", "its_own_atoms'_wavenumbers_cm⁻¹": [486, 303, 166], "trapped_electrons'_Kohn–Sham_level_from_the_conduction_edge_eV": {"r²SCAN": -0.01, "HSE06": -0.47, "DD-PBE0": -1.28, "HISS": -0.9, "HSE06, relaxed": -0.72}, "formation_energy_eV": {"r²SCAN": 2.21, "HSE06": 2.04, "DD-PBE0": 1.66, "HISS": 1.88, "HSE06, relaxed": 1.97}, "of_which_the_images'_correction_in_r²SCAN_eV": 0.04, "to_add_for_a_free_energy_eV": {"against": "1 bar of F₂ and 0.2 bar of O₂"}}], "between_the_charges'_forms_in_r²SCAN_Å": {"+1 and −1": 0.4}, "levels_from_the_conduction_edge_eV": {"(+1/−1)": {"r²SCAN": 1.57, "HSE06": 1.37, "DD-PBE0": 0.98, "HISS": 1.1, "HSE06, relaxed": 1.33}}, "stablest_of_these_charges_at_the_conduction_edge,_before_any_hop": {"r²SCAN": "+1", "HSE06": "+1", "DD-PBE0": "+1", "HISS": "+1", "HSE06, relaxed": "+1"}, "those_methods_agree_on_it": true, "formation_energy_of_this_site's_bare_vacancy,_before_any_settling_elsewhere,_by_charge_eV": {"+2": {"r²SCAN": 3.49, "HSE06": 3.79, "DD-PBE0": 4.66, "HISS": 5.03, "HSE06, relaxed": 3.84}, "0": {"r²SCAN": 4.16, "HSE06": 4.03, "DD-PBE0": 4.09, "HISS": 4.54, "HSE06, relaxed": 4.01}}, "energy_of_filling_it_from_½F₂,_with_electrons_at_the_conduction_edge_eV": {"from charge 0 to +1": {"r²SCAN": -5.08, "HSE06": -4.72, "DD-PBE0": -4.4, "HISS": -4.87, "HSE06, relaxed": -4.7}, "from charge +2 to +1": {"r²SCAN": -4.41, "HSE06": -4.49, "DD-PBE0": -4.97, "HISS": -5.35, "HSE06, relaxed": -4.53}}, "if_it_parts_into_that_vacancy_and_a_distant_ion": {"added_ions_compared_in_this_cell": 2, "formation_energy_of_the_lowest_at_−1_eV": {"r²SCAN": -3.03, "HSE06": -2.85, "DD-PBE0": -3.27, "HISS": -3.35, "HSE06, relaxed": -2.92}, "its_sum_with_the_neutral_vacancy's_eV": {"r²SCAN": 1.13, "HSE06": 1.18, "DD-PBE0": 0.82, "HISS": 1.19, "HSE06, relaxed": 1.09}, "that_sum_over_the_searched_form_at_−1_eV": {"r²SCAN": -1.07, "HSE06": -0.86, "DD-PBE0": -0.84, "HISS": -0.69, "HSE06, relaxed": -0.88}, "level_(+1/−1)_with_that_sum,_from_the_conduction_edge_eV": {"r²SCAN": 1.03, "HSE06": 0.94, "DD-PBE0": 0.56, "HISS": 0.76, "HSE06, relaxed": 0.89}}, "notes": ["At charge +1, the film doesn't go back once the defect is undone, but in r²SCAN stays 0.13 eV over where it began.", "At charge −1, in r²SCAN, the highest filled level lies over the conduction edge or within 0.3 eV of it, so in a larger cell the band may take its electrons.", "In r²SCAN, HSE06, DD-PBE0, HISS and relaxed HSE06 it's a shallow donor here, unless the ion can leave its site behind, and this form at −1 is at most metastable."], "note_on_the_runs": "A run of rough relaxations has up to four, with the time of all and the steps of the longest.", "run_times": ["rough r²SCAN relaxations of a search, in our DFT code, 34 runs (180 atoms): 88 to 3,409 s each on 4 vCPUs (AMD EPYC, Intel Xeon).", "relaxations with a learned potential, and not DFT (180 atoms): 7 s on one shared H100.", "r²SCAN relaxation and single point, in our DFT code, 3 runs (180 atoms): 258 to 342 s each on 8 vCPUs (AMD EPYC, Intel Xeon).", "single points in HSE06, DD-PBE0, HISS, with the search for lower states, in our DFT code, 2 runs (180 atoms): 42 to 102 s each on one H100.", "HSE06 relaxation and single point, in our DFT code, 2 runs (180 atoms): 35 to 55 s each on one H100.", "r²SCAN force constants by finite differences, in our DFT code, 3 runs (180 atoms): 179 to 383 s each on 8 vCPUs (AMD EPYC, Intel Xeon).", "the molecule F₂ in each method, with its modes, in our DFT code (2 atoms): 213 s on 8 vCPUs (Intel Xeon).", "the molecule O₂ in each method, in our DFT code (2 atoms): 256 s on 8 vCPUs (AMD EPYC).", "rough r²SCAN relaxations of a search, in our DFT code (180 atoms): 55 s on 8 vCPUs (AMD EPYC).", "r²SCAN relaxation and single point, in our DFT code (180 atoms): 15 s on one H200.", "single points in HSE06, DD-PBE0, HISS, with the search for lower states, in our DFT code (180 atoms): 53 s on one H200.", "HSE06 relaxation and single point, in our DFT code (180 atoms): 26 s on one H200.", "single points in r²SCAN, HSE06, DD-PBE0, HISS, with the search for lower states, in our DFT code (180 atoms): 165 s on one H100.", "single points in HSE06, with the search for lower states, in our DFT code (180 atoms): 39 s on one H200."]}